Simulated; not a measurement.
{"formula": "ZnGa2Te4", "space_group": "I-4", "property": "spin–orbit splittings at the band edges", "method": {"name": "r²SCAN with spin–orbit coupling", "program": "dft", "known_error": "In our tests on 11 semiconductors with no atom heavier than tellurium, r²SCAN's split-off energies were typically 5% under the measured ones (in Carrier and Wei, arXiv:cond-mat/0403409), while its gaps are usually too narrow, and its spin splittings have had only one test against measurement (Sakano et al., arXiv:1205.3005)."}, "notes": ["The bands, and so the gap, were made self-consistent with spin–orbit coupling, with no atom moved.", "Coordinates of k are in the reciprocal axes of the conventional cell.", "The remaining notes are on the crystal's structure and ground state.", "The gap in r²SCAN+rVV10 is typically 20 to 30% too narrow, by our tests.", "With spin–orbit coupling a gap in r²SCAN+rVV10 is usually too narrow, so it needn't be nearer the real one than the gap without."], "caution": "The crystal's structure or ground state is in some doubt; see the notes after the results.", "values": {"r²SCAN_gap_without_the_coupling_eV": 1.41, "r²SCAN_gap_with_the_coupling_eV": 1.14, "valence_top_at": "Γ", "conduction_bottom_at": "near k = (0.01, 0.01, 1)", "valence_split_off_energy_eV": 0.85, "valence_spin_splitting_meV": 0, "valence_spin_splitting_coefficient_α_eV_Å": 0.12, "conduction_spin_splitting_meV": 2, "conduction_spin_splitting_coefficient_α_eV_Å": 0.1}, "measured": ["Measured: band gap 1.35 eV (defect chalcopyrite, 298 K, structure assignment uncertain).", "Measured: band gap 1.35 eV (defect chalcopyrite, 298 K, structure uncertain)."], "structure": {"cell": {"a": 5.968, "c": 11.82}, "sites": [["Zn", "2a", 0, 0, 0], ["Ga", "2b", 0, 0, 0.5], ["Ga", "2c", 0, 0.5, 0.25], ["Te", "8g", 0.2326, 0.2647, 0.6335]], "relaxed_in": "r²SCAN+rVV10", "starting_structure": "a calculated one from the Materials Project"}, "ground_state": {"method": "r²SCAN+rVV10", "program": "dft", "energy_above_hull_meV_per_atom": 0, "magnetic_order": "none"}, "notes_on_the_results": {"notes": ["Without the coupling, the valence edge at Γ has three levels within 80 meV. With it, the second pair of levels there lies 60 meV lower than the first, and the third 881 meV lower. That fits one threefold level which the crystal field has split, with a split-off energy of 849 meV, though the levels' orbitals weren't examined.", "Without the coupling, the conduction edge isn't a threefold level that lies clear of the other bands, so it gets no split-off energy.", "Spins at the valence edge: the band's two branches lie within 1 meV of each other. Near Γ they part by 2αk, with a linear coefficient α of 0.12 eV Å across [0 0 1] and next to nothing along it. The two branches carry next to no spin.", "Spins at the conduction edge: the band's two branches lie 1.6 meV apart. The edge lies 0.008 Å⁻¹ from the zone-boundary point k = (0, 0, 1), where time reversal makes them meet, and under 1 meV lower than the band there. Near that point they part by 2αk, with a linear coefficient α of 0.10 eV Å across [0 0 1] and next to nothing along it. The spins turn the opposite way to k as k goes round the point, in Dresselhaus's pattern. Their component along any one axis makes up at most 50% of their squared length, with each direction of k weighted by its splitting squared.", "The remaining notes are on the crystal's structure and ground state.", "Only estimates put some other structures of this formula higher, so one may still be lower. They rest partly on a stored DFT result in the DFT code's r²SCAN, shifted by a fit to the scale of the DFT code's r²SCAN+rVV10, and partly on a structure that a learned potential relaxed, and DFT didn't."]}, "run_times": {"this_property": ["r²SCAN single point, 2 runs (7 atoms): 8 s (4×4×4 k-mesh) and 22 s (200 k-points) on 4 vCPUs.", "r²SCAN single point with band energies, 2 runs (7 atoms, 4×4×4 k-mesh): 8 s (bands at 27 k-points) and 14 s (bands at 62 k-points) on 4 vCPUs (AMD EPYC).", "r²SCAN+SOC single point with band energies (7 atoms, 4×4×4 k-mesh, with a search for the band edges): 46 s on 16 vCPUs (AMD EPYC).", "Together these used 16 vCPU-minutes."]}}